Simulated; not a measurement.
{"formula": "Ag2SnF6", "space_group": "P4_2/mnm", "property": "Raman spectrum", "method": {"name": "harmonic modes at Γ, from force constants, Born charges and Raman tensors by perturbation theory in r²SCAN, with Placzek's formula for a powder's areas at 532 nm and 300 K, off resonance", "program": "The DFT code, with our own scripts for the modes, their symmetries and their areas", "known_error": "In our tests on 40 insulators, half of 110 measured Raman lines were met within 1.4%, and nine in ten within 7%; none of those crystals had an imaginary mode at Γ."}, "notes": ["Strongest means of largest area. Widths aren't calculated, and a narrow line may stand taller.", "A mode whose frequency is imaginary or zero has no Raman strength.", "Only a few kinds of bond are examined in naming a mode's motion, so it may also stretch others.", "A negative frequency is an imaginary one.", "The values leave out spin–orbit coupling.", "The remaining notes are on the crystal's structure and ground state.", "r²SCAN puts Cu's and Ag's filled d levels too high, so such a compound's gap is typically 1 to 2 eV too narrow, and can close."], "caution": "Some of these results are doubtful; see the notes after them.", "structure": {"cell": {"a": 5.289, "c": 10.532}, "sites": [["Ag", "4e", 0, 0, 0.3382], ["Sn", "2a", 0, 0, 0], ["F", "4f", 0.2639, 0.2639, 0], ["F", "8j", 0.3186, 0.3186, 0.3628]], "relaxed_in": "r²SCAN", "starting_structure": "a calculated one from the Alexandria database"}, "values": {"lines_allowed_by_symmetry": 16, "strongest_line_cm-1": null, "strongest_line_percent_of_area": null, "strongest_line_efficiency_1e-9_per_cm_per_sr": null, "total_efficiency_1e-9_per_cm_per_sr": null, "lines": [{"frequency_cm-1": -32, "symmetry": "B1g", "area_percent_of_strongest": null, "kinetic_energy_and_motion": "F 100%; turns SnF₆ groups"}, {"frequency_cm-1": 20, "symmetry": "Eg", "area_percent_of_strongest": null, "kinetic_energy_and_motion": "Ag 80%, F 20%"}, {"frequency_cm-1": 68, "symmetry": "Eg", "area_percent_of_strongest": null, "kinetic_energy_and_motion": "Ag 61%, F 39%"}, {"frequency_cm-1": 97, "symmetry": "A1g", "area_percent_of_strongest": null, "kinetic_energy_and_motion": "Ag 99%"}, {"frequency_cm-1": 108, "symmetry": "Eg", "area_percent_of_strongest": null, "kinetic_energy_and_motion": "F 64%, Ag 36%; turns SnF₆ groups"}, {"frequency_cm-1": 109, "symmetry": "B2g", "area_percent_of_strongest": null, "kinetic_energy_and_motion": "Ag 97%"}, {"frequency_cm-1": 160, "symmetry": "Eg", "area_percent_of_strongest": null, "kinetic_energy_and_motion": "F 79%, Ag 21%; turns SnF₆ groups"}, {"frequency_cm-1": 218, "symmetry": "B1g", "area_percent_of_strongest": null, "kinetic_energy_and_motion": "F 100%; bends SnF₆ groups"}, {"frequency_cm-1": 235, "symmetry": "Eg", "area_percent_of_strongest": null, "kinetic_energy_and_motion": "F 99%; bends SnF₆ groups"}, {"frequency_cm-1": 262, "symmetry": "A1g", "area_percent_of_strongest": null, "kinetic_energy_and_motion": "F 99%; bends SnF₆ groups"}, {"frequency_cm-1": 300, "symmetry": "B2g", "area_percent_of_strongest": null, "kinetic_energy_and_motion": "F 97%; bends SnF₆ groups"}, {"frequency_cm-1": 445, "symmetry": "A1g", "area_percent_of_strongest": null, "kinetic_energy_and_motion": "F 100%; stretches Sn–F antisymmetrically"}, {"frequency_cm-1": 447, "symmetry": "B2g", "area_percent_of_strongest": null, "kinetic_energy_and_motion": "F 100%; stretches Sn–F antisymmetrically"}, {"frequency_cm-1": 452, "symmetry": "Eg", "area_percent_of_strongest": null, "kinetic_energy_and_motion": "F 100%; stretches Sn–F antisymmetrically"}, {"frequency_cm-1": 558, "symmetry": "A1g", "area_percent_of_strongest": null, "kinetic_energy_and_motion": "F 100%; stretches Sn–F symmetrically"}, {"frequency_cm-1": 558, "symmetry": "B2g", "area_percent_of_strongest": null, "kinetic_energy_and_motion": "F 100%; stretches Sn–F symmetrically"}], "optical_modes_by_where_symmetry_allows_them": {"Raman": "4A1g + 2B1g + 4B2g + 6Eg", "infrared": "4A2u + 8Eu", "neither Raman nor infrared": "A1u + 2A2g + 5B1u + B2u"}, "mean_electronic_permittivity": 2.47}, "ground_state": {"method": "r²SCAN", "program": "dft", "energy_above_hull_meV_per_atom": 9, "magnetic_order": "none"}, "notes_on_the_results": {"notes": ["Its lines under 50 cm⁻¹ aren't counted among the strongest, in the shares or in the efficiencies. They lie close to the laser's own line, and their areas go nearly as the inverse square of an unsure frequency. As calculated, and in percent of the strongest line above 50 cm⁻¹, the area is 2 at 20 cm⁻¹.", "By the unsettled areas, the line of largest area above 50 cm⁻¹, at 558 cm⁻¹ and of symmetry A1g, has an efficiency of 368 × 10⁻⁹ per cm and steradian, and 79% of the area of all the lines above 50 cm⁻¹. Together, they have 468 × 10⁻⁹ per cm and steradian.", "No strongest line or area counts as a value, since the structure is unstable as calculated.", "In the vibration at 558 cm⁻¹, with the largest move of an atom taken as 0.1 Å, the first-order changes of length include +0.09 to +0.10 Å for Sn–F (1.97 to 1.98 Å long).", "For the three strongest lines above 50 cm⁻¹ by the unsettled areas, the sites with at least 15% of the kinetic energy are: F2 (60%) and F1 (40%) in the A1g line at 558 cm⁻¹; F1 (70%) and F2 (29%) in the Eg line at 235 cm⁻¹; Ag (61%) and F2 (32%) in the Eg line at 68 cm⁻¹. An element's sites are numbered in the structure's order.", "With a least direct gap of only 1.80 eV in r²SCAN, the Raman strengths are rough, and in our test a gap of 1.2 eV gave ZnO the wrong strongest line. They grow fast as a gap narrows, so any error in the gap shows in them, and a laser of 2.33 eV that is near the real gap, or above it, gives other strengths, by resonance.", "An imaginary frequency means that in r²SCAN the crystal would distort along that vibration. Moving the atoms along the vibration at 32i cm⁻¹ would lower the space group to Pnnm.", "An imaginary mode, A2g at 25i cm⁻¹, isn't Raman-active, and so isn't among the lines.", "Its harmonic spectrum, by frozen waves, has a mode of 32i cm⁻¹ at Γ, so the crystal may distort at 0 K, and all of this is for the undistorted structure.", "The remaining notes are on the crystal's structure and ground state.", "The crystal lies 9 meV per atom above another structure of this formula, one from our own calculations in space group C2/m."]}, "run_times": {"this_property": ["r²SCAN DFPT Γ-point phonons, permittivity and Born charges with their ground state (18 atoms, 75 k-points, further k-points of its own for the field's response): 35 s on 16 vCPUs (AMD EPYC).", "r²SCAN DFPT Raman tensors and χ⁽²⁾ with their ground state (18 atoms, 75 k-points, further k-points of its own for the field's response): 64 s on 16 vCPUs (AMD EPYC).", "Together these used 26 vCPU-minutes."]}}